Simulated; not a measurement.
{"formula": "MgZn2Ga", "space_group": "Cmcm", "property": "plasma frequency and Fermi velocity", "method": {"name": "r²SCAN", "program": "The DFT code and BoltzTraP2 26.3.1", "known_error": "In our tests on 28 metals, its plasma frequencies missed the measured ones by 13% in the median and were mostly too high, most of all in the magnets Fe and FeSn, at 1.7 and 2.6 times the measured."}, "notes": ["BoltzTraP2 interpolated the bands from 684 irreducible k-points. The sums over the Fermi surface are at 300 K, without spin–orbit coupling. The plasma frequency is Drude's, unscreened. All electrons are taken to have one mean free path λ, which isn't calculated. Correlations that make electrons heavier are left out."], "structure": {"cell": {"a": 4.107, "b": 9.558, "c": 6.828}, "sites": [["Mg", "4c", 0, 0.072, 0.25], ["Zn", "8f", 0, 0.3737, 0.0574], ["Ga", "4c", 0, 0.7806, 0.25]], "relaxed_in": "r²SCAN", "starting_structure": "a calculated one from the Alexandria database"}, "values": {"plasma_frequency_eV": 5.87, "rms_fermi_velocity_1e5_m_per_s": 11.1, "resistivity_times_mean_free_path_1e-16_ohm_m2": 16.6, "lowest_plasma_frequency_eV": 4.87, "highest_plasma_frequency_eV": 7.08, "resistivity_times_mean_free_path_along_best_axis_1e-16_ohm_m2": 11.8, "resistivity_times_mean_free_path_along_worst_axis_1e-16_ohm_m2": 22.5}, "ground_state": {"method": "r²SCAN", "program": "dft", "energy_above_hull_meV_per_atom": 31, "magnetic_order": "none"}, "notes_on_the_results": {"notes": ["The plasma frequency is 7.08 eV along a, 5.42 along b and 4.87 along c, with a root mean square of 5.87. On their own k-mesh, these sums have 0.18 states per eV and atom at the Fermi level.", "The resistivity times λ is 11.8 × 10⁻¹⁶ Ω m² along a, 19.3 along b and 22.5 along c, with a harmonic mean of 16.6."]}, "run_times": {"this_property": ["r²SCAN single point with band energies (8 atoms, 320 k-points, bands at 108 k-points): 14 s on 4 vCPUs (AMD EPYC).", "r²SCAN single point with band energies, 4 runs (8 atoms, 320 k-points): from 7 s (bands at 320 k-points) to 11 s (bands at 684 k-points) on 16 vCPUs (AMD EPYC), summing to 35 s.", "BoltzTraP2, band interpolation and Boltzmann transport, 3 runs (8 atoms, 6 bands): from 15 s (684 irreducible k-points) to 21 s (264 irreducible k-points) on 4 vCPUs (Intel Xeon), summing to 52 s.", "Together these used 14 vCPU-minutes."]}}